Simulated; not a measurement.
{"formula": "K3AuTe", "space_group": "Cmcm", "property": "electric field gradients and quadrupole couplings", "method": {"name": "r²SCAN+rVV10", "program": "dft", "known_error": "These runs use's own PAW data, which differ from the ground state's."}, "notes": ["The gradients are for atoms at rest. Vzz is the tensor's principal value of largest size. A coupling is the size of eQVzz/h, for the isotope's tabulated quadrupole moment Q (Stone, IAEA, INDC(NDS)-0833, 2021). A site's number counts its element's sites in the structure's order.", "Spin–orbit coupling is left out, which can move the gradients at and beside Au and Te. In our tests it moved some heavy elements' by next to nothing, and Bi's in Bi₂Se₃ by over half.", "The remaining notes are on the crystal's structure and ground state.", "The gap in r²SCAN+rVV10 is typically 20 to 30% too narrow, by our tests.", "With spin–orbit coupling a gap in r²SCAN+rVV10 is usually too narrow, so it needn't be nearer the real one than the gap without."], "caution": "Some of these results are doubtful; see the notes after them.", "values": {"sites": {"K1": {"Vzz_1e21_V_per_m2": -2.6, "asymmetry": 1.0, "isotope": "39K", "quadrupole_coupling_size_MHz": 3.79, "highest_NQR_line_MHz": 2.19}, "K2": {"Vzz_1e21_V_per_m2": 0.88, "asymmetry": 0.29, "isotope": "39K", "quadrupole_coupling_size_MHz": 1.28, "highest_NQR_line_MHz": 0.65}, "Au": {"Vzz_1e21_V_per_m2": 1.73, "asymmetry": 0.12, "Vzz_axis": "along a", "isotope": "197Au", "quadrupole_coupling_size_MHz": 22.9, "highest_NQR_line_MHz": 11.5}, "Te": {"Vzz_1e21_V_per_m2": -2.45, "asymmetry": 0.3}}}, "structure": {"cell": {"a": 5.746, "b": 17.091, "c": 7.883}, "sites": [["K", "4a", 0, 0, 0], ["K", "8f", 0, 0.3367, 0.0075], ["Au", "4c", 0, 0.5098, 0.25], ["Te", "4c", 0, 0.8294, 0.25]], "relaxed_in": "r²SCAN+rVV10", "starting_structure": "a calculated one from the Alexandria database"}, "ground_state": {"method": "r²SCAN+rVV10", "program": "dft", "energy_above_hull_meV_per_atom": 54, "magnetic_order": "none"}, "notes_on_the_results": {"notes": ["By Löwdin's projections in the DFT code, Au's d orbitals hold 9.95 electrons, and dxy + dx²−y² − (dxz + dyz)/2 − dz² is 0.00, with z along the axis of Vzz. These counts move charge from anions to cations, so they compare only between sites with like neighbours, and to about 0.03 electron. A positive imbalance makes Vzz more positive, but uneven p orbitals, which aren't counted, often outweigh it.", "The gradient at Au is less sure than the known error says. Those of linear gold(I) were 11 to 38% too small, and those of square-planar gold(III) up to 1.9 mm/s off, most of all where the measured one is near zero.", "Where the asymmetry is near 1, Vzz's sign and axis say little."]}, "run_times": {"this_property": ["r²SCAN+rVV10 single point with electric field gradients (10 atoms, 120 k-points): 33 s on 4 vCPUs (Intel Xeon).", "r²SCAN+rVV10 single point (10 atoms, 120 k-points): 45 s on 4 vCPUs (Intel Xeon).", "Together these used 5.2 vCPU-minutes."]}}